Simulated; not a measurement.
{"reaction": "HfH(OMe)3 → Hf(OMe)3 + H", "what": "Loss of H from hydridotrimethoxohafnium as a radical, in the gas", "ligands": {"OMe": "methoxo"}, "about": "Each species is calculated as one uncharged molecule in vacuum, in its lowest form found, whatever its form in a real solid, liquid or vapour. Molecules are chosen to fill series, and some have never been made.", "series": ["Loss of H from MH(OMe)3 as a radical, in the gas", "Loss of X from Hf(OMe)3X as a radical, in the gas", "Loss of H from HfHZ3 as a radical, in the gas"], "method": {"program": "The DFT code, in Gaussian basis sets, with all electrons and scalar relativity (X2C).", "structures": "Shapes, conformers and spins were searched with the learned potential OrbMol-v2. The lowest few of each spin were then relaxed in PBE0-D3(BJ), which also gave the harmonic vibrations. That used x2c-TZVPPall on C and H, and the energies' basis on other atoms.", "energies": "Single points on those structures, each with a search for lower electronic states, in x2c-TZVPPall (quadruple zeta from K on) with added diffuse functions, and with no counterpoise correction. Open shells are unrestricted, and so is a singlet where that lowers it. Each species has the spin that is lowest in ωB97M-V, which is the main method. ωB97M(2) is a double hybrid. Its second-order term can fail badly for a partly filled d shell, above all in the first row.", "CCSD(T)": "On restricted Hartree–Fock orbitals, in x2c-TZVPPall, plus MP2's change on going to x2c-QZVPPall with added diffuse functions. Hf to Hg instead have cc-pwCVTZ-PP and cc-pwCVQZ-PP, with core potentials. The valence is correlated, with any shells just under it, and the rest is frozen. It isn't extrapolated to a complete basis.", "thermal_terms": "An ideal gas at 1 bar, of rigid rotors with PBE0-D3(BJ)'s unscaled harmonic vibrations. The entropy of modes under about 100 cm⁻¹ is damped by Grimme's formula. Only one conformer counts, so entropies and free energies of floppy molecules are rough. All the methods share these terms, and the spin–orbit shift.", "charges_and_bond_orders": "Intrinsic charges and spin populations come from the DFT code's own form of intrinsic atomic orbitals, and bond orders are Wiberg–Mayer indices in similar orbitals.", "spin_orbit_coupling": "Its shift is that of self-consistent two-component PBE0, in a triple-zeta basis with spin–orbit core potentials on heavy atoms. A light degenerate radical has its first-order lowering instead, and a free F, Cl or Br atom has its hydride's shift plus that lowering (an atom's from the DFT code's built-in PBE atom)."}, "check_against_measurements": "This reaction counts as unchecked, as the check had too few cases like it. On 30 measured transition metals' bond enthalpies (nearly all to F, Cl or methyl, and none of them to Zr or Hf), ωB97M-V is off by a mean of 18 kJ/mol (4.8%), and passes the marks that were set beforehand.", "check_of_the_search": "Of 139 random reactions that were searched again, with 2.5 times the effort and other random starts, 0 of 263 species and 2 of 32 saddles came out over 4 kJ/mol lower. The largest fall in a barrier was 41 kJ/mol (13%). The reaction enthalpies moved by a mean of 0.1 kJ/mol (0.04%). That leaves out 1 whose repeat hadn't ended.", "products_less_reactants": {"enthalpy_at_298_K_kJ_per_mol": {"ωB97M-V": 339.3, "PBE0-D3(BJ)": 319.9, "r²SCAN-D4": 321.8, "ωB97M(2)": 332.9, "CCSD(T)": 334.0}, "agreement": "The 5 values agree on its sign. They span 19 kJ/mol, or 6% of ωB97M-V's.", "its_parts_kJ_per_mol": {"ωB97M-V electronic energy": 350.9, "spin–orbit shift": 0.3, "PBE0-D3(BJ) zero-point energy": -17.7, "heating to 298 K": 5.7}, "PBE0-D3(BJ)_entropy_at_298_K_J_per_mol_K": 128, "ωB97M-V_Gibbs_energy_at_1_bar_kJ_per_mol": {"298 K": 301, "500 K": 275, "700 K": 248}, "D3(BJ)_dispersion's_part_of_PBE0's_value_kJ_per_mol": 2.4}, "the_broken_bond_in_PBE0-D3(BJ)": {"ligand": "H", "distances_Å": {"Hf–H": 1.851}, "bond_order": 0.82, "relaxed_force_constant_N_per_m": 164, "ligand's_intrinsic_charge_e": -0.36, "ligand's_Bader_charge_e": -0.58, "electronic_energy_to_part_the_unrelaxed_fragments_kJ_per_mol": 343, "their_relaxation_afterwards_kJ_per_mol": {"the rest": -11, "the ligand": 0}}, "ceilings_on_the_rate": {"method": "A rough ceiling, as no path was searched: the equilibrium constant, times the rate at which the two products would rejoin if every collision of hard spheres 5 Å across did so, and at most kT/h. A barrier to rejoining, a change of spin or the need to line up makes the real rate lower, perhaps by powers of ten. It's the forward rate alone, in the high-pressure limit, so a small molecule at a reactor's pressure can be far slower, and a surface far faster. The rates aren't checked against measurements, and an error of 10 kJ/mol changes one 8-fold at 300 °C. The methods share their entropies, whose error can be tenfold too, and isn't in the spread.", "200 °C": {"log10_of_the_rate_per_s": {"ωB97M-V": -20.1, "PBE0-D3(BJ)": -18.0, "r²SCAN-D4": -18.2, "ωB97M(2)": -19.4, "CCSD(T)": -19.6}, "spread_across_methods_in_powers_of_ten": 2.1, "in_ωB97M-V": {"set_by": "the products' parting", "ΔH_kJ_per_mol": 341, "log10_of_the_prefactor_of_exp(−ΔH/RT)_per_s": 17.5}}, "300 °C": {"log10_of_the_rate_per_s": {"ωB97M-V": -13.6, "PBE0-D3(BJ)": -11.8, "r²SCAN-D4": -12.0, "ωB97M(2)": -13.0, "CCSD(T)": -13.1}, "spread_across_methods_in_powers_of_ten": 1.8, "in_ωB97M-V": {"set_by": "the products' parting", "ΔH_kJ_per_mol": 341, "log10_of_the_prefactor_of_exp(−ΔH/RT)_per_s": 17.5}}, "400 °C": {"log10_of_the_rate_per_s": {"ωB97M-V": -9.0, "PBE0-D3(BJ)": -7.5, "r²SCAN-D4": -7.6, "ωB97M(2)": -8.5, "CCSD(T)": -8.6}, "spread_across_methods_in_powers_of_ten": 1.5, "in_ωB97M-V": {"set_by": "the products' parting", "ΔH_kJ_per_mol": 342, "log10_of_the_prefactor_of_exp(−ΔH/RT)_per_s": 17.5}}}, "species": [{"species": "HfH(OMe)3", "name": "hydridotrimethoxohafnium", "formula": "C3H10HfO3", "spin": "singlet", "starts_relaxed": {"by the learned potential": 32, "by DFT, until clearly higher": 1}, "in_PBE0-D3(BJ)": {"bonds_to_the_centre": [{"ligand": "H", "count": 1, "distances_Å": {"Hf–H": 1.851}, "bond_order": 0.82, "relaxed_force_constant_N_per_m": 164, "ligand's_intrinsic_charge_e": -0.36}, {"ligand": "OMe", "count": 3, "distances_Å": {"Hf–O": 1.904}, "bond_order": 1.02, "relaxed_force_constant_N_per_m": 418, "ligand's_intrinsic_charge_e": -0.36}], "angles_degrees": {"H–Hf–O": [105], "O–Hf–O": [113]}, "centre's_charge_e": {"intrinsic": 1.45, "Bader": 2.54}, "dipole_moment_D": 2.69, "highest_filled_level_eV": -7.58, "orbital_gap_eV": 7.27, "zero_point_energy_kJ_per_mol": 342.3, "entropy_at_298_K_J_per_mol_K": 470, "strongest_harmonic_infrared_bands_[cm⁻¹,km/mol]": [[576, 304], [1221, 1328], [1696, 309], [3013, 320], [3082, 204]], "atoms_Å": "Hf 0.000 0.000 0.000; H -0.645 -1.471 -0.921; C 1.922 -1.091 2.434; O 1.100 -0.710 1.383; H 2.919 -0.651 2.329; H 1.503 -0.771 3.393; H 2.029 -2.180 2.454; C -2.576 1.659 1.191; O -1.543 0.902 0.658; H -2.684 2.606 0.652; H -2.390 1.884 2.247; H -3.521 1.114 1.119; C 1.710 1.853 -2.109; O 0.972 1.016 -1.285; H 2.730 1.973 -1.730; H 1.768 1.435 -3.118; H 1.248 2.843 -2.174"}}, {"species": "Hf(OMe)3", "name": "trimethoxohafnium", "formula": "C3H9HfO3", "spin": "doublet", "⟨S²⟩_in_ωB97M-V": 0.751, "starts_relaxed": {"by the learned potential": 32, "by DFT, until clearly higher": 1}, "in_PBE0-D3(BJ)": {"bonds_to_the_centre": [{"ligand": "OMe", "count": 3, "distances_Å": {"Hf–O": 1.909}, "bond_order": 1.01, "relaxed_force_constant_N_per_m": 411, "ligand's_intrinsic_charge_e": -0.38}], "angles_degrees": {"O–Hf–O": [120]}, "centre's_charge_e": {"intrinsic": 1.15, "Bader": 2.07}, "centre's_intrinsic_spin_population": 1.04, "dipole_moment_D": 0.01, "highest_filled_level_eV": -4.47, "orbital_gap_eV": 3.16, "zero_point_energy_kJ_per_mol": 324.6, "entropy_at_298_K_J_per_mol_K": 483, "strongest_harmonic_infrared_bands_[cm⁻¹,km/mol]": [[174, 31], [493, 152], [1222, 1393], [3010, 346], [3079, 203]], "atoms_Å": "Hf 0.000 0.000 0.000; C -3.050 -1.047 0.682; O -1.767 -0.606 0.394; H -3.733 -0.807 -0.138; H -3.430 -0.573 1.593; H -3.061 -2.131 0.830; C 1.439 -0.848 -2.841; O 0.834 -0.495 -1.644; H 0.697 -1.205 -3.563; H 2.171 -1.646 -2.682; H 1.959 0.009 -3.280; C 1.607 1.897 2.164; O 0.934 1.097 1.252; H 0.916 2.586 2.661; H 2.382 2.488 1.666; H 2.087 1.282 2.932"}}, {"species": "H", "name": "hydrogen atom", "formula": "H", "smiles": "[H]", "spin": "doublet", "⟨S²⟩_in_ωB97M-V": 0.75}], "run_times": ["search over shapes, conformers and spins, with the learned potential OrbMol-v2, 2 runs (16 to 17 atoms): 78 to 103 s each on 4 vCPUs (AMD EPYC).", "PBE0-D3(BJ) relaxations and vibrations, in the DFT code, 2 runs (16 to 17 atoms): 128 to 288 s each on 8 vCPUs (AMD EPYC).", "single points in four functionals, with PBE0's charges and bond orders, in the DFT code, 2 runs (16 to 17 atoms): 82 to 140 s each on 8 vCPUs (AMD EPYC).", "PBE0-D3(BJ) relaxations and vibrations, in the DFT code (1 atoms): 4 s on 4 vCPUs (Intel Xeon).", "single points in four functionals, with PBE0's charges and bond orders, in the DFT code (1 atoms): 7 s on 4 vCPUs (Intel Xeon).", "PBE0 single points without and with spin–orbit coupling, in the DFT code, 2 runs (16 to 17 atoms): 7 to 48 s each on 8 vCPUs (AMD EPYC).", "CCSD(T) in a triple-zeta basis, and MP2 in a quadruple-zeta one, in the DFT code (17 atoms): 307 s on 16 vCPUs (AMD EPYC).", "CCSD(T) in a triple-zeta basis, and MP2 in a quadruple-zeta one, in the DFT code, in which at least one calculation stopped for want of memory (16 atoms): 110 s on 16 vCPUs (AMD EPYC).", "CCSD(T) in a triple-zeta basis, and MP2 in a quadruple-zeta one, in the DFT code (16 atoms): 1,003 s on 32 vCPUs (AMD EPYC).", "PBE0 single points without and with spin–orbit coupling, in the DFT code (1 atoms): 3 s on 4 vCPUs (AMD EPYC).", "CCSD(T) in a triple-zeta basis, and MP2 in a quadruple-zeta one, in the DFT code (1 atoms): 2 s on 4 vCPUs (AMD EPYC).", "PBE0-D3(BJ) single points of the two unrelaxed fragments, in the DFT code (16 atoms): 26 s on 4 vCPUs (AMD EPYC)."]}